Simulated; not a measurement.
{"formula": "BaLa2Zn", "space_group": "P4/mmm", "property": "magnetic ground state among collinear orders", "method": {"name": "r²SCAN", "program": "dft", "known_error": "On metals with no moment on V to Ni or in an f shell in our tests, it told rightly whether a magnet has a net moment or is an antiferromagnet in 4 of 7, gave moments to 7 of 18 that have no magnetic order, and made weak magnets' moments several times too large. Its competing phases and elements may have used any of our builds. Put on one zero, their energies agreed within 0.13 meV per atom in nine of ten, but about one magnetic run in fifty ended in another state."}, "notes": ["The moments are spins alone, and a site's is that within a sphere whose radius is about 0.4 of its atom's shortest bond."], "caution": "Some of these results are doubtful; see the notes after them.", "structure": {"cell": {"a": 3.896, "c": 10.029}, "sites": [["Ba", "1a", 0, 0, 0], ["La", "2h", 0.5, 0.5, 0.3394], ["Zn", "1b", 0, 0, 0.5]], "relaxed_in": "r²SCAN", "starting_structure": "a calculated one from the Alexandria database"}, "values": {"magnetic_order": "antiferromagnetic", "kind_of_order_is_decided_in_this_method": true, "net_moment_μB_per_formula_unit": 0.0, "site_moments_μB": {"La": [0.1, -0.1]}, "list_of_orders": [{"order": "the ground state's order", "energy_meV_per_magnetic_atom": -16.6}, {"order": "parallel spins (0.2 μB on Ba)", "energy_meV_per_magnetic_atom": -2.5}, {"order": "parallel spins (0.1 μB on Ba)", "energy_meV_per_magnetic_atom": 0}, {"order": "no moments", "energy_meV_per_magnetic_atom": 2.2}]}, "ground_state": {"method": "r²SCAN", "program": "dft", "energy_above_hull_meV_per_atom": 75}, "notes_on_the_results": {"notes": ["By their coarse meshes of k-points, the list's energies can be several meV off.", "Spins are opposed in all of the La–La pairs at 3.22 Å and in all at 3.90 Å. DFT often gives a metal weak moments that the real one lacks, so this one's may not be real.", "This is the lowest state found from seven collinear starts. The list's distances and energies, per La, are from rougher runs with fewer k-points, on the structure relaxed from parallel spins. With the two compared states relaxed and with the full k-points, this state lies 17.5 meV per La below the state that is the list's zero. Most of the moment lies outside the spheres of the atoms that count as magnetic, so these energies aren't couplings between those atoms' spins."]}}